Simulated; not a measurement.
{"formula": "Ge(SeO3)2", "space_group": "Pa-3", "property": "point defect", "of": {"defect": "N on O's site"}, "method": {"name": "HSE06 supercell at one k-point, with the atoms held where r²SCAN left them after a search in PBEsol, and corrected for its size", "program": "VASP 6.6.1, with our DFT code for the band gap and the permittivities, and pydefect 0.10.1 for the correction"}, "notes": ["Only the nearest neighbours are listed, so longer bonds may be left out.", "The remaining notes are on the crystal's structure and ground state.", "The gap in r²SCAN is typically 20 to 30% too narrow, by our tests."], "caution": "Some of these results are doubtful; see the notes after them.", "values": {"host_band_gap_eV": 5.09, "stable_charges": null, "transition_levels": [{"charges": "+3/+2", "above_valence_band_eV": 0.74, "below_conduction_band_eV": 4.35}, {"charges": "+2/0", "above_valence_band_eV": null, "below_conduction_band_eV": null}, {"charges": "0/-1", "above_valence_band_eV": 2.57, "below_conduction_band_eV": 2.53}]}, "structure": {"cell": {"a": 7.799}, "sites": [["Ge", "4a", 0, 0, 0], ["Se", "8c", 0.3297, 0.3297, 0.3297], ["O", "24d", 0.0279, 0.7384, 0.4699]], "relaxed_in": "r²SCAN", "starting_structure": "a calculated one from the Materials Project"}, "ground_state": {"method": "r²SCAN", "program": "our DFT code", "energy_above_hull_meV_per_atom": 5, "magnetic_order": "none"}, "notes_on_the_results": {"notes": ["Charges from +3 to −1 were calculated, in a supercell of 72 atoms whose images lie 11.0 Å apart. There, at one mean-value k-point, away from Γ, VASP relaxed 18 defect structures with PBEsol, and then, with r²SCAN, the best at each charge that the defect held. A relaxation stops, often at its first step in the second functional, once it is predicted to gain under 4 meV more in the first or 8 meV in the second, and that gain is counted. One that runs out of steps may have up to 50 meV left. The size correction (after Kumagai and Oba) uses a static permittivity of 7.7.", "VASP then ran HSE06 on five of the defect's structures and on the perfect cell, with the atoms held. Those are the states that were stable in r²SCAN or might become so, and the hybrid hasn't tested any other charge. The valence-band top is the perfect cell's highest level, moved by r²SCAN's step from its k-point to the true top, and the gap of 5.1 eV is HSE06's by our DFT code.", "The study in r²SCAN has these doubts. The closed shell at a charge of +1 came out unstable beside a stable open one, from whose structure it wasn't started. So a lower form or spin of it may have been missed, and its energy and levels aren't settled. The hybrid ran only on its structures, so a level beside a charge of +1 isn't settled here either.", "As the Fermi level rises through the gap, the defect's charge seems to go from +3 to +2, then 0, then −1. (+3/+2) lies 0.74 eV above the valence-band top and 4.35 eV below the conduction-band bottom. (+2/0) isn't settled, and came out 1.28 eV above the valence-band top and 3.81 eV below the conduction-band bottom. It takes more than one electron at once (negative U), and there the charge +1 lies 0.20 eV higher. (0/−1) lies 2.57 eV above the valence-band top and 2.53 eV below the conduction-band bottom.", "Counting from the valence-band top, the study from r²SCAN's energies, in the same gap, has (+3/+2) at 0.78 eV; (+2/0) at 1.26 eV; (0/−1) at 2.58 eV. Not all of that study's levels are settled.", "At a charge of −1, it has 1 Se at 1.70 Å and 1 Ge at 1.87 Å, where O had 1 Se at 1.71 Å and 1 Ge at 1.89 Å. At a charge of 0, with one unpaired electron and 78% of the atoms' spin on one N, it has 1 Se at 1.82 Å and 1 Ge at 1.95 Å, where O had 1 Se at 1.71 Å and 1 Ge at 1.89 Å. At a charge of +2, with one unpaired electron and 82% of the atoms' spin on one Se and two O, it has 1 O at 1.20 Å and 1 Ge at 2.05 Å, where O had 1 Se at 1.71 Å and 1 Ge at 1.89 Å (of which 1 Se is now 1.92 Å away), and lies 0.5 Å off the site, and one O atom has moved 1.6 Å towards the defect's site. At a charge of +3, it has 1 O at 1.17 Å, where O had 1 Se at 1.71 Å and 1 Ge at 1.89 Å (of which 1 Ge is now 2.26 Å away and 1 Se is now 2.24 Å away), and lies 0.7 Å off the site, and one O atom has moved 1.3 Å towards the defect's site.", "At a charge of +3, HSE06 leaves a force of 2.0 eV/Å, net of any in the perfect cell, on an atom, so that state might gain up to some tenths of an eV by relaxing.", "HSE06 often makes so wide a gap too narrow, by a few tenths of an eV or, in the widest, by over 2 eV, so levels may lie further from one edge or both than is given, and one just inside the true gap may be missed.", "The remaining notes are on the crystal's structure and ground state.", "The crystal lies 5 meV per atom above another structure of this formula, one from the Materials Project in space group P2_1/c."], "on_the_method": {"known_error": "Only two deep acceptors' levels were checked, which were 0.06 and 0.13 eV deeper than measured."}}, "run_times": {"this_property": ["Our DFT code, r²SCAN single point (36 atoms, 3×3×3 k-mesh): 11 s on 4 vCPUs (AMD EPYC).", "Our DFT code, HSE06 single point with band energies (36 atoms, 3×3×3 k-mesh, bands at 1 k-point): 56 s on 16 vCPUs (AMD EPYC).", "Our DFT code, r²SCAN single point with band energies (36 atoms, 54 k-points, bands at 4 k-points): 21 s on 4 vCPUs (AMD EPYC).", "Our DFT code, r²SCAN DFPT Γ-point phonons, permittivity and Born charges with their ground state (36 atoms, 3×3×3 k-mesh, further k-points of its own for the field's response): 76 s on 16 vCPUs (AMD EPYC).", "pydefect, finite-size charge corrections, 24 runs: 2 to 4 s each on 4 vCPUs, summing to 56 s.", "Its runs, timed or not, include those on the perfect crystal, and the semilocal search for the defect's structures."]}}